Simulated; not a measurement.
{"formula": "Li13P4N10Cl3", "space_group": "Fm-3m", "property": "lattice thermal conductivity", "of": {"temperature_K": 300}, "method": {"name": "harmonic phonons by finite displacements in r²SCAN", "program": "Our DFT code for the forces and phonopy 4.13 for the interpolation, with our own scripts for the force constants and sums", "known_error": "In our tests of r²SCAN, 11 of 136 crystals with a measured structure had an imaginary mode, and in 7 crystals whose lowest mode was at 20i to 73i cm⁻¹, VASP's lay within 9 cm⁻¹ of it."}, "notes": ["The remaining notes are on the crystal's structure and ground state.", "The gap in r²SCAN is typically 20 to 30% too narrow, by our tests."], "caution": "Some of these results are doubtful; see the notes after them.", "values": {"conductivity_W_per_m_K": null}, "structure": {"cell": {"a": 13.852}, "sites": [["Li", "24e", 0.144, 0, 0], ["Li", "32f", 0.3718, 0.3718, 0.3718], ["Li", "48h", 0, 0.1821, 0.1821], ["P", "32f", 0.1776, 0.1776, 0.1776], ["N", "32f", 0.1123, 0.1123, 0.1123], ["N", "48g", 0.1133, 0.25, 0.25], ["Cl", "24e", 0.3162, 0, 0]], "relaxed_in": "r²SCAN", "starting_structure": "a measured one from the Crystallography Open Database"}, "ground_state": {"method": "r²SCAN", "program": "our DFT code", "energy_above_hull_meV_per_atom": 0, "magnetic_order": "none"}, "notes_on_the_results": {"notes": ["No conductivity was calculated, since the Boltzmann equation needs every phonon to be real.", "There are imaginary modes at 2 of the 3 wavevectors that were calculated. The lowest calculated mode is 48i cm⁻¹ at Γ. It has 55% of its kinetic energy on Li and 43% on Cl. Li moves furthest. So the crystal would distort at 0 K, unless zero-point motion prevents it. Heat can make such a structure stable, which harmonic phonons can't show."]}, "run_times": {"this_property": ["Our DFT code, r²SCAN single point (60 atoms, 32 k-points): 27 s on 4 vCPUs (Intel Xeon).", "Our DFT code, r²SCAN single point, 51 runs: from 16 s (60 atoms, 32 k-points) to 51 s (120 atoms, 16 k-points) on 16 vCPUs (AMD EPYC), summing to 29 min.", "Our DFT code, r²SCAN DFPT permittivity and Born charges with their ground state (60 atoms, 16 k-points, further k-points of its own for the field's response): 23 s on 16 vCPUs (AMD EPYC).", "phonopy, phonon spectrum and thermal properties from given force constants (60 atoms): 16 s on 4 vCPUs (AMD EPYC).", "phonopy, phonon density of states from given force constants (60 atoms): 6 s on 4 vCPUs (AMD EPYC).", "Together these used 7.9 vCPU-hours."]}}